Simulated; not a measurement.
{"formula": "Co2ZnGa", "space_group": "I4/mmm", "property": "surface energy and work function", "of": {"face": "(0 0 1)", "terminations": ["2 Co, with ZnGa at 1.49 Å beneath it as cut", "ZnGa, with 2 Co at 1.49 Å beneath it as cut"]}, "method": {"name": "r²SCAN on a slab", "program": "dft", "known_error": "In our r²SCAN tests on four faces of Fe and Ni, work functions were 0.25 to 1.0 eV too low, and Fe's mean surface energy matched measurement; other magnets' are untested."}, "notes": ["The slab was started in the crystal's magnetic order, and no other was tried at the face.", "The surface stress is rough: in our test on one face of a metal, it went from 0.8 to 1.9 N/m with the mesh and the thickness.", "The moments are sizes, for each element's outermost atoms, however deep those lie. Each is within a sphere whose radius is about 0.4 of its atom's shortest bond, so a change in that bond at the face changes the value by that alone.", "The cut breaks 25.4 Co–Ga (2.48 Å) and 25.4 Co–Zn (2.48 Å) bonds per nm², for the two new faces together.", "The slab's two sides differ, so its energy and stress are their means, and any pair of numbers is in the order of the terminations.", "The slab is bare and stoichiometric. A learned potential (PET-OMat) chose its cut and starting positions, from which r²SCAN relaxed it, with its middle held. A reconstruction may have been missed, and no other thickness was tried.", "The remaining notes are on the crystal's structure and ground state.", "r²SCAN puts the magnetic metals Cr, Fe and Co too low in energy beside many of their compounds, so one that has been made can seem unstable, most of all where that element is among its competing phases.", "r²SCAN can give a metal moments that are too large, or that the real one lacks, and can choose the wrong order."], "caution": "The crystal's structure or ground state is in some doubt; see the notes after the results.", "structure": {"cell": {"a": 3.971, "c": 5.958}, "sites": [["Co", "4d", 0, 0.5, 0.25], ["Zn", "2a", 0, 0, 0], ["Ga", "2b", 0, 0, 0.5]], "relaxed_in": "r²SCAN", "starting_structure": "a calculated one from the Open Quantum Materials Database", "slab": {"atoms": 16, "thickness_A": 11.9, "surface_cell": {"a": 3.97, "b": 3.97, "gamma": 90.0}}}, "values": {"mean_surface_energy_J_per_m2": 1.92, "work_function_eV": [4.56, 3.39], "mean_tensile_surface_stress_averaged_over_directions_N_per_m": 2.3, "outer_atoms_move_out_from_slab_middle_A": [{"Co": 0.13}, {"Zn": -0.06, "Ga": -0.16}], "moment_within_spheres_of_topmost_atoms_μB": [{"Co": 1.88}, {"Co": 0.91}], "their_moment_within_spheres_in_the_crystal_μB": [{"Co": 1.16}, {"Co": 1.16}]}, "ground_state": {"method": "r²SCAN", "program": "dft", "energy_above_hull_meV_per_atom": 49, "magnetic_order": "antiferromagnetic"}, "notes_on_the_results": {"notes": ["Another cut of this face gives 2.2 J/m².", "The remaining notes are on the crystal's structure and ground state.", "The crystal's relaxation began in space group Fm-3m with 4 atoms in the primitive cell, and didn't keep that symmetry.", "Against the structure on which the magnetic orders were first compared, the lowest one's relaxation strains the crystal by up to 4.9%."]}, "run_times": {"this_property": ["The learned potential PET-OMat, first guess at the structure, which DFT may not use (8 atoms): 9 s on 4 vCPUs (Intel Xeon).", "The learned potential PET-OMat, screening and relaxations of candidate slabs, 3 runs (at most 96 atoms): from 24 s (1 face) to 2.5 min (14 faces) on 16 vCPUs, summing to 3.6 min.", "r²SCAN relaxation in a fixed cell, 6 runs (spin-polarised, cell with vacuum): from 58 s (16 atoms, 100 k-points, 5 steps) to 10 min (64 atoms, 30 k-points, 5 steps) on 16 vCPUs, summing to 32 min.", "r²SCAN single point, 11 runs (spin-polarised): from 10 s (8 atoms, 2,156 k-points) to 9.4 min (64 atoms, 56 k-points, cell with vacuum) on 16 vCPUs, summing to 23 min.", "Together these used 15 vCPU-hours.", "These runs were for 6 cuts of its faces together."]}}